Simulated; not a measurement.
{"formula": "InSnSb", "space_group": "P3m1", "property": "orbital make-up of the electronic states", "method": {"name": "r²SCAN+rVV10, with Löwdin's projections of the states", "program": "our DFT code", "known_error": "In our tests on 61 crystals, our DFT code and VASP agreed within 0.05 eV on a centre and 1 point on a share nine times in ten, but another choice of orbitals often changes a share by 10 to 60% of itself, and typically moves a centre by 0.1 eV, or by 0.3 for an early metal's d and 0.7 for a metal's p."}, "notes": ["Our DFT code projects the states on free atoms' orbitals, made orthogonal by Löwdin's method, and our own script averages over energy, so counts and shares are approximate.", "A shell's centre is the mean energy of the middle 80% of its filled states, over all its element's atoms, and its marks are the means around their 10% and 90% points. Its count includes its share of the bonds, so a formally empty shell has one too.", "Energies are from the Fermi level, and states are counted down to −17 eV. A shell may have gaps between its marks, so its centre is a mean and needn't be a level. Weight in a distant band can pull a mark far out, and the centre too.", "Densities of states are of both spins, and are converged to about 5%, except beside narrow peaks and in dips. Those at the Fermi level are averaged over about 0.1 eV, so beside a steep edge they take in its tail.", "The rest of the states lies in shells that aren't named, such as most elements' outer s, or in no orbital, as between the atoms.", "These states are calculated without spin–orbit coupling, which would split In 5p, Sb 5p and Sn 5p."], "structure": {"cell": {"a": 4.281, "c": 5.438}, "sites": [["In", "1a", 0, 0, 0], ["Sn", "1b", "1/3", "2/3", 0.3588], ["Sb", "1c", "2/3", "1/3", 0.6628]], "relaxed_in": "r²SCAN+rVV10", "starting_structure": "a calculated one from the Alexandria database"}, "values": {"filled_shells": {"In 5s": {"electrons_per_atom": 1.4, "centre_eV": -4.87, "lower_mark_eV": -8.6, "upper_mark_eV": -1.2}, "In 5p": {"electrons_per_atom": 1.6, "centre_eV": null, "lower_mark_eV": null, "upper_mark_eV": -0.6}, "Sn 5s": {"electrons_per_atom": 1.5, "centre_eV": -7.05, "lower_mark_eV": -10.5, "upper_mark_eV": -2.4}, "Sn 5p": {"electrons_per_atom": 2.4, "centre_eV": -3.24, "lower_mark_eV": null, "upper_mark_eV": -0.8}, "Sb 5s": {"electrons_per_atom": 1.6, "centre_eV": -9.35, "lower_mark_eV": -11.2, "upper_mark_eV": -4.5}, "Sb 5p": {"electrons_per_atom": 3.4, "centre_eV": -3.02, "lower_mark_eV": -6.9, "upper_mark_eV": -0.9}}, "states_at_the_fermi_level_per_eV_per_atom": 0.36, "mean_states_per_eV_per_atom_in_ranges_from_the_fermi_level": {"−1.5 to 0 eV": 0.44, "−0.3 to 0 eV": 0.34, "0 to 0.3 eV": 0.36, "0 to 1.5 eV": 0.47}, "shares_at_the_fermi_level_percent": {"In 5p": 28, "Sn 5p": 26, "Sb 5p": 23, "In 5s": 9, "Sn 5s": 7, "Sb 5s": 4, "the rest": 3}, "states_at_the_fermi_level_per_eV_per_atom_of_its_element": {"In 5s": 0.095, "In 5p": 0.3, "Sn 5s": 0.077, "Sn 5p": 0.28, "Sb 5s": 0.041, "Sb 5p": 0.24}}, "ground_state": {"method": "r²SCAN+rVV10", "program": "our DFT code", "energy_above_hull_meV_per_atom": 110, "magnetic_order": "none"}, "notes_on_the_results": {"notes": ["Part of In 5p lies far down, among the s bands, which pull its lower mark down to −10.1 eV, and can pull its centre too, which comes out at −4.03 eV, so neither is given as a value.", "Part of Sn 5p lies far down, among the s bands, which pull its lower mark down to −8.5 eV, so that isn't given as a value.", "Within 1.5 eV of the Fermi level the density of states, per eV and atom and averaged over about 0.1 eV, is highest (0.56) at the upper end of that range. Within 1.5 eV of the Fermi level it is lowest (0.32) at −0.40 eV."]}, "run_times": {"this_property": ["Our DFT code, r²SCAN+rVV10 single point with density of states (3 atoms, 700 k-points, 3,888-point k-mesh for the density of states): 36 s on 4 vCPUs (AMD EPYC)."]}}